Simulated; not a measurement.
{"step": "PtF6* → PtF5* + F*", "covered_by": "H*, 4 in the cell, or 2.5 a nm²", "face": "PtSi(011)", "about": "Part of a network of reactions for the thermal atomic layer deposition of PtSi on itself. The slab was cut from the crystal at rev-vdW-DF2's lattice (a = 5.657, b = 3.626, c = 5.967 Å), and is 8.2 Å thick, with its lowest 50% of atoms held and Si outermost. In rev-vdW-DF2 it had the lowest surface energy of 37 endings of 9 low-index faces that aren't polar, each in its smallest cell, at chemical potentials midway between those of the film's equilibria with its two neighbouring solids. In rev-vdW-DF2's tests of this slab with Cl, CO and an adatom, a finer k-mesh than the energies' moved an energy of adsorption by up to 0.02 eV (1.4%), and more held layers by 0.11 eV (9.7%), where the percentages are of those energies' mean size.", "method": "Plane-wave PAW DFT in our DFT code. rev-vdW-DF2 made the structures and vibrations, from starts that learned potentials proposed, and r²SCAN+rVV10, optB88-vdW and RPBE are single points on those structures. optB88-vdW is close kin to rev-vdW-DF2, so their agreement shows little. RPBE has no dispersion, so it binds large fragments too weakly, to the slab and to each other. A star marks what is adsorbed. Energies are electronic, with no zero-point energy unless they say so. PET-MAD ran with D3 dispersion. The slab is Pt48Si48, with its lowest 48 atoms held, in a cell of 1.58 nm² by 25 Å, with a dipole correction. Its k-mesh is 2×2 shifted for structures and 2×2 shifted for energies, which are extrapolated from a Gaussian smearing of 0.2 eV. Each energy had a search for lower electronic states. rev-vdW-DF2's also tested for a magnet, and the other methods have spin only where it found one. In a bond or a structure the slab's atoms are marked (s) and the layer's (l), and z is from the slab's highest atom under the layer alone. Atoms count as bonded within 1.22 times the sum of their covalent radii plus 0.1 Å, and hollows of different stacking aren't told apart. Wavenumbers are with the slab held still, so by the reduced mass the stretch of a bond to one of its atoms is too low, by up to about half where that atom is much the lighter. The layer is held still too, so the stretch of a heavy atom's bond to one of its light atoms can be several times too low. The layer's copies are spectators, and whatever the equation names is added to them. Every structure has that same count, which stay whole on the slab but are arranged anew, and its energy is taken against the layer alone, as its own search arranged it, which needn't be the lowest way. What is added can squeeze the spectators into the rest of a small cell, which can cost more than on a wide face at this coverage. Only a metal atom that is added, bare or in a complex, may bond to spectators, and not if one of its ligands is their like. Any other bond to one counts as another species, and so as another step. Whether such a layer would form, or last at a process's temperature, isn't tested here. Each reactant and product is at its lowest found, in a cell of its own with the whole layer. But PtF6* was sought by landing the free molecule, so a lower form may lie behind a barrier. A path may pass through such a form, and the values still count from the given one.", "the_layer_alone_in_rev-vdW-DF2": {"copies_by_their_bonds": {"H to 1 Si": 4}}, "search": "The learned potential PET-MAD began 18 scans and 40 guesses with the bonds half made, tried tops in 112 further arrangements of the spectators, and refined the lowest. DFT tried 3 of its lowest paths, and a lower one may exist. Moves between sites, of the spectators too, are taken to be faster than the step.", "known_errors": ["Against 15 barriers of small molecules on Ru, Rh, Ir and NiAl, derived from measurements (three are those of functionals that match molecular beams, one of them RPBE), the mean absolute error was 0.41 eV (46% of the mean size) in rev-vdW-DF2, 0.50 (55%) in r²SCAN+rVV10, 0.35 (39%) in optB88-vdW and 0.16 (18%) in RPBE. On average rev-vdW-DF2 put the 7 from the gas 0.56 eV (77%) too low, the 5 splittings on the surface 0.29 eV (31%) too low and the 3 recombinations 0.28 eV (22%) too high. In rev-vdW-DF2, 29 differences between them of over 0.2 eV (0.87 on average) were 58% off, and 86% had the right sign. So rev-vdW-DF2 missed our pass mark (0.2 eV and 25%, with differences under 50% off and 85% right in sign). RPBE met it. Trends between faces are barely tested. No measured case had a halogen, a precursor or a large ligand, or was on Mo or a silicide.", "In all 26 whole reactions that were checked against tabulated enthalpies (of metal halides, carbonyls and RuO₄), all four methods put the way from the gaseous precursor to the film too far uphill, by a mean 1.6 to 1.9 eV a molecule (47% to 57% of the mean size). Their spread doesn't show this error, and how it's shared among the steps is unknown.", "That check is of clean faces. Among spectators only two values were checked, water's binding among O on Ru and CO's barrier to burning among O on Rh (with 0.44 of a layer, against the measured 0.5), and the mean absolute error was 0.18 eV (20% of the mean size) in rev-vdW-DF2, 0.33 (37%) in r²SCAN+rVV10, 0.18 (21%) in optB88-vdW and 0.27 (30%) in RPBE. These are too few for a pass.", "A lower arrangement may exist. A fragment that is no step's reactant has seldom had such a start.", "Of 161 random states and tops on covered faces, a search twice as long from another seed found one lower by over 0.1 eV for 29 (18%), by 1.12 eV at most, and only a higher one for 25. It found one for 1 of the 2 that had none.", "In 14 random cases with no spin in the narrower cells, VASP's r²SCAN+rVV10 gave the saddles' heights over their two ends within 0.008 eV of this program's on average (1.0% of their mean size), and 0.04 eV at worst."], "outcome": "The top is a saddle that was converged on DFT's forces, with a negative curvature along its mode. DFT relaxations from its two sides gave the structures before and after it. Those could stop at 0.05 eV/Å, so either may be a shelf and no true minimum.", "top_above_the_reactants_eV": {"covered": {"rev-vdW-DF2": 0.07, "r²SCAN+rVV10": 0.1, "optB88-vdW": 0.05, "RPBE": 0.04, "range": "0.06 eV, of values near zero (0.05 eV without RPBE)"}}, "top_above_the_free_molecule_eV": {"covered": {"rev-vdW-DF2": -6.42, "r²SCAN+rVV10": -7.22, "optB88-vdW": -6.65, "RPBE": -5.58, "range": "1.64 eV, 25% of their mean size (0.80 eV without RPBE)", "signs": "agree"}, "clean": {"rev-vdW-DF2": -6.39, "r²SCAN+rVV10": -7.18, "optB88-vdW": -6.61, "RPBE": -5.54}}, "rise_of_the_top_from_the_clean_face_eV": {"rev-vdW-DF2": -0.03, "r²SCAN+rVV10": -0.04, "optB88-vdW": -0.04, "RPBE": -0.03, "range": "0.01 eV, of values near zero (0.01 eV without RPBE)", "signs": "too near zero to tell"}, "rates": {"about": "By transition-state theory, at kT/h over the highest in free energy of the top and the two sides, with no tunnelling, diffusion or count of equivalent paths. Where two fragments meet, a constant is per site, and is to be multiplied by both coverages. The adsorbate's atoms vibrate harmonically on a rigid slab, with imaginary modes and those under 50 cm⁻¹ raised to that, which understates the entropy of what is loosely bound. They leave out the layer's own vibrations and the entropy of its arrangements. The products apart have no energy here, so no rise to them is counted.", "°C": [200, 300, 400], "forward": {"rev-vdW-DF2_zero_point_change_to_the_top_eV": -0.02, "rev-vdW-DF2_prefactor_over_the_top_at_300_°C_per_s": "7.8e+12", "log10_rate_constant_per_s": {"rev-vdW-DF2": [12.4, 12.5, 12.6], "r²SCAN+rVV10": [12.0, 12.2, 12.3], "optB88-vdW": [12.5, 12.6, 12.7], "RPBE": [12.7, 12.7, 12.8], "range": [0.7, 0.5, 0.5], "range_without_RPBE": [0.5, 0.4, 0.4]}}, "from_the_gas": {"about": "Of an ideal gas that is trapped at every collision, and then either leaves or takes this step, on 15 sites a nm². It assumes a free way to where the path begins, which may be a ready hole in the layer, so the real chance may be orders of magnitude lower.", "collisions_per_site_and_s_at_10_Pa": [4600.0, 4200.0, 3900.0], "log10_chance_per_collision_if_the_way_in_is_free": {"rev-vdW-DF2": [0.0, 0.0, 0.0], "r²SCAN+rVV10": [0.0, 0.0, 0.0], "optB88-vdW": [0.0, 0.0, 0.0], "RPBE": [0.0, 0.0, 0.0], "range": [0.0, 0.0, 0.0], "range_without_RPBE": [0.0, 0.0, 0.0]}}}, "in_rev-vdW-DF2": {"apart": {"PtF6*": "F to 1 Si (×2)"}, "along_the_path": {"before": {"eV_against_the_top_on_the_structures_mesh": -0.01, "parting_Pt1–F7_Å": 2.24, "bonded": "F to 1 Si (×2)"}, "top": {"eV_against_the_top_on_the_structures_mesh": 0.0, "parting_Pt1–F7_Å": 2.36, "bonded": "F to 1 Si (×2)"}, "after": {"eV_against_the_top_on_the_structures_mesh": -2.93, "parting_Pt1–F7_Å": 4.37, "bonded": "Pt to 1 Pt; F to 1 Si (×3); F to 1 Pt"}}, "at_the_top": {"bonds_to_the_slab_Å": {"F6–Si(s)": [1.66], "F7–Si(s)": [1.66]}, "own_bonds_Å": {"Pt1–F2": 1.91, "Pt1–F3": 1.92, "Pt1–F4": 1.92, "Pt1–F5": 2.01, "Pt1–F6": 2.32, "Pt1–F7": 2.36}, "bader_charge_e": -2.04, "bader_charges_e": {"Pt1": 1.7, "F2": -0.48, "F3": -0.53, "F4": -0.48, "F5": -0.61, "F6": -0.82, "F7": -0.82}, "work_function_eV": {"the_layer_alone": 4.96, "with_it": 6.38}, "moment_of_the_cell_μB": 0.29, "wavenumbers_cm-1": "85i 26 35 59 63 103 110 141 156 170 186 193 216 223 251 481 511 529 556 563 605", "to_the_nearest_spectators_Å": ["F5–H(l) 2.78", "F7–H(l) 3.80", "F4–H(l) 4.52"], "structure_Å": "Pt1 0.00 0.00 2.64; F2 -0.59 -1.66 3.39; F3 -0.94 1.06 3.94; F4 1.73 0.32 3.40; F5 0.92 -1.03 1.19; F6 0.64 1.93 1.54; F7 -2.07 -0.32 1.55; Si(s) 0.47 2.14 -0.10; Si(s) -2.04 -0.45 -0.10; H(l) 2.55 -3.26 1.46; H(l) -2.86 -4.03 1.42; H(l) 5.58 -1.06 1.45"}}, "notes": ["Past the top further bonds part, to give PtF4* + 2 F*, so the path doesn't end at the equation's products."], "doubts": ["The barrier to getting through the layer from the gas has no estimate here, and may be what limits this step.", "Some of these results are doubtful; see the notes after them."], "notes_on_the_results": {"doubts": ["On PET-MAD 8 of 56 starts of PtF6* broke up, so it may split where it reaches the slab, as most of those starts put it in a ready hole in the layer. Its state is only the lowest that stayed whole."]}, "run_times": ["a search for a fragment's layers with the learned potential PET-MAD (133 atoms): 5,691 s on 16 vCPUs (AMD EPYC).", "anneals by molecular dynamics, and relaxations with a learned potential, and not DFT (100 atoms): 104 s on one shared H100.", "relaxations with a learned potential, and not DFT (100 atoms): 1 s on one shared H100.", "rev-vdW-DF2 relaxation of a slab in our DFT code, 4 runs (100 atoms): 81 to 150 s each on 16 vCPUs (AMD EPYC).", "rev-vdW-DF2 single point on a slab in our DFT code, with a search for lower electronic states, 4 runs (100 to 107 atoms): 39 to 1,190 s each on 16 vCPUs (AMD EPYC, Intel Xeon).", "a search for a fragment's poses with the learned potential PET-MAD (103 atoms): 960 s on 16 vCPUs (AMD EPYC).", "a search for a step's saddles with the learned potential PET-MAD, 2 runs (103 to 107 atoms): 2,039 to 2,288 s each on 16 vCPUs (AMD EPYC, Intel Xeon).", "a search for a fragment's poses among spectators with the learned potential PET-MAD (107 atoms): 257 s on 16 vCPUs (AMD EPYC).", "rev-vdW-DF2 search for a saddle and its ends in our DFT code, with the learned potential PET-MAD choosing the steps (107 atoms): 4,845 s on 16 vCPUs (AMD EPYC).", "r²SCAN+rVV10 single point on a slab in our DFT code, with a search for lower electronic states, 2 runs (100 to 107 atoms): 139 to 845 s each on 16 vCPUs (AMD EPYC, Intel Xeon).", "optB88-vdW single point on a slab in our DFT code, with a search for lower electronic states, 2 runs (100 to 107 atoms): 55 to 524 s each on 16 vCPUs (AMD EPYC, Intel Xeon).", "RPBE single point on a slab in our DFT code, with a search for lower electronic states, 2 runs (100 to 107 atoms): 44 to 553 s each on 16 vCPUs (Intel Xeon).", "rev-vdW-DF2 force constants of an adsorbate by finite differences in our DFT code, 2 runs (107 atoms): 780 to 1,547 s each on 16 vCPUs (AMD EPYC, Intel Xeon)."]}